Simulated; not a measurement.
{"formula": "Sc2S", "space_group": "P6_3/mmc", "property": "orbital make-up of the electronic states", "method": {"name": "r²SCAN, with Löwdin's projections of the states", "program": "our DFT code", "known_error": "In our tests on 61 crystals, our DFT code and VASP agreed within 0.05 eV on a centre and 1 point on a share nine times in ten, but another choice of orbitals often changes a share by 10 to 60% of itself, and typically moves a centre by 0.1 eV, or by 0.3 for an early metal's d and 0.7 for a metal's p."}, "notes": ["Our DFT code projects the states on free atoms' orbitals, made orthogonal by Löwdin's method, and our own script averages over energy, so counts and shares are approximate.", "A shell's centre is the mean energy of the middle 80% of its filled states, over all its element's atoms, and its marks are the means around their 10% and 90% points. Its count includes its share of the bonds, so a formally empty shell has one too.", "Energies are from the Fermi level, and states are counted down to −17 eV. A shell may have gaps between its marks, so its centre is a mean and needn't be a level. Weight in a distant band can pull a mark far out, and the centre too.", "Densities of states are of both spins, and are converged to about 5%, except beside narrow peaks and in dips. Those at the Fermi level are averaged over about 0.1 eV, so beside a steep edge they take in its tail.", "The rest of the states lies in shells that aren't named, such as most elements' outer s, or in no orbital, as between the atoms. Most metals' empty p shells aren't projected on, so their neighbours' counts and shares take in part of that weight.", "The d shell of Sc is wide enough to take in part of the neighbours' states, so its weight in the filled states and at the Fermi level can be too high.", "The remaining notes are on the crystal's structure and ground state.", "r²SCAN can give a metal moments that are too large, or that the real one lacks, and can choose the wrong order."], "caution": "The crystal's structure or ground state is in some doubt; see the notes after the results.", "structure": {"cell": {"a": 3.468, "c": 11.944}, "sites": [["Sc", "4f", "1/3", "2/3", 0.1072], ["S", "2b", 0, 0, 0.25]], "relaxed_in": "r²SCAN", "starting_structure": "a calculated one from the Alexandria database"}, "values": {"filled_shells": {"Sc 3d": {"electrons_per_atom": 1.9, "centre_eV": -1.91, "lower_mark_eV": -6.6, "upper_mark_eV": -0.3}, "S 3p": {"electrons_per_atom": 4.8, "centre_eV": -4.94, "lower_mark_eV": -6.2, "upper_mark_eV": -3.2}}, "states_at_the_fermi_level_per_eV_per_atom": 0.67, "mean_states_per_eV_per_atom_in_ranges_from_the_fermi_level": {"−1.5 to 0 eV": 0.65, "−0.3 to 0 eV": 0.43, "0 to 0.3 eV": 0.82, "0 to 1.5 eV": 1.04}, "shares_at_the_fermi_level_percent": {"Sc 3d": 83, "S 3p": 2, "the rest": 15}, "states_at_the_fermi_level_per_eV_per_atom_of_its_element": {"Sc 3d": 0.83, "S 3p": 0.048}}, "ground_state": {"method": "r²SCAN", "program": "our DFT code", "energy_above_hull_meV_per_atom": 70, "magnetic_order": "ferromagnetic", "kind_of_order_is_decided_in_this_method": false}, "notes_on_the_results": {"notes": ["Within 1.5 eV of the Fermi level the density of states, per eV and atom and averaged over about 0.1 eV, is highest (1.49) at +1.25 eV. Within 1.5 eV of the Fermi level it is lowest (0.27) at −0.30 eV.", "The remaining notes are on the crystal's structure and ground state.", "Another structure of this formula, one from OQMD in space group P4/nmm, lies 50 meV per atom below the crystal.", "The magnetic order is undecided, since the lowest states are too close to rank with confidence."]}, "run_times": {"this_property": ["Our DFT code, r²SCAN single point with density of states (6 atoms, 432 k-points, 2,904-point k-mesh for the density of states, spin-polarised): 14 s on 16 vCPUs (AMD EPYC)."]}}